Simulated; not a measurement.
{"title": "Selective deposition: binding and first reactions of CCTBA [dicobalt hexacarbonyl tert-butylacetylene] on bare Co(0001)", "notation": "A star marks what is bound to the surface. CO is carbonyl.", "series": [{"series": "Selective deposition: CCTBA [dicobalt hexacarbonyl tert-butylacetylene] on each surface", "what_changes": "the surface"}, {"series": "Selective deposition: each precursor on bare Co(0001)", "what_changes": "the precursor"}], "method": {"slab": "The slab was cut from the bulk crystal, with 4 atomic layers. The lowest 2 are held at the bulk's places. Its pattern was then repeated in a wider cell. For this record DFT relaxed all but the 56 held atoms of the slab's 112 (Co₁₁₂), in a periodic cell of 13.03 by 13.03 Å at 120° (1.47 nm²) that is 27.5 Å high.", "dft": "Plane-wave PAW DFT in our DFT code, with a cutoff of 540 eV (around which the plane waves fade out), a 3×3 mesh of k-points shifted from Γ by 0.5 and 0.5 of a step, Gaussian smearing of 0.2 eV and a dipole correction. Each gas is one molecule in a box, at the same cutoff. Structures were converged on r²SCAN+rVV10's own forces, to 0.03 eV/Å unless a doubt says otherwise, by our optimiser, in which a learned potential only chooses the next point. Each energy is then a single point with a search for lower electronic states, magnetic ones included. That search keeps the slab's magnetic order.", "search_for_poses": "Poses of the whole molecule were proposed by the learned potential PET-MAD-S 1.6.0, the learned potential PET-OMat-S 1.0.0 and another learned potential, from 320 starts and by brief heating. DFT relaxed 6 of the lowest. The bound state is the lowest that stayed whole, of those and of the reactions' own starts, and a lower one may exist.", "search_for_reactions": "The sorts of reaction were chosen by rule, from the molecule's groups and the face's sites. Each was searched with the potential PET-MAD (PET-MAD-S 1.6, learned from r²SCAN without spin), with D3(BJ) added, from many docked starts at a few sites of each kind and from the lowest poses, by climbing from half-made bonds and by driving them. DFT followed the likeliest paths of the likeliest sorts, going by their tops and by how firmly their products are held. A product is its own path's, where one was joined, and a lower one may lie at another site. A saddle has a negative curvature in DFT, and was followed down on both sides. No barrier was searched for between the gas, the bound state and a path's own start. A lower path, or another reaction altogether, may exist.", "states": "All of these are r²SCAN+rVV10's, unless a key names another method. An atom's number is its place in the cell, and a bonded neighbour is any atom within about 1.3 times the sum of the covalent radii, which at a saddle can be a mere contact. Energies count from the surface before the step, with any arriving gas far away. An imaginary wavenumber is from DFT's curvature along a direction that the optimiser's model gave, so its size is a lower limit. Atoms' moments are Hirshfeld's. Where a molecule has no bound empty level, its LUMO is a state of its box. A d band's centre is taken from 10 eV below the Fermi level to 5 eV above. The dipole is the whole cell's, and is positive where its positive end is on top. Lists of vibrations hold the other atoms still, and so can give a smaller imaginary one. Positions are those of the molecule and the atoms that hold it, with the vacuum along +z."}, "known_errors": ["This method's transition states missed our check against measurements: r²SCAN+rVV10 put 18 of 19, mostly of small molecules on silicon and metals, lower against the gas than experiments do, and was off by 0.38 eV on average (76% of their mean size, or 3.7 decades in a rate at 250 °C), and rev-vdW-DF2 by 0.30 eV (59%). A second check judged r²SCAN+rVV10's mean errors by pass marks that we fixed beforehand. Its measurements are mostly of small molecules, and its desorptions mostly of weakly bound ones, near 200 K. The 55 free-energy barriers to desorption from metals were 22% off, mostly too high, which passes, but is no better than guessing one value for all (rev-vdW-DF2 was 30% off, mostly too low, and misses). Without Au and Ag r²SCAN+rVV10's error is 32%, which would miss. The 31 on bare oxides and graphite were 18% off, which passes (rev-vdW-DF2 was 29% off, and misses). The 20 prefactors of desorption were 1.5 decades off, mostly too high, which only just passes, but is no better than guessing one value for all. The 16 free-energy barriers to a first reaction on metals were 26% off, mostly too low, which misses (rev-vdW-DF2 was 26% off, mostly too low, and misses). The 14 free-energy barriers to a layer's decomposition on metals were 51% off, mostly too high, which misses, and is no better than guessing one value for all (rev-vdW-DF2 was 50% off, and misses). The worst was four times too high, in a perfect layer that left its fragments no free site, and 3 more layers gave no value. The 10 chances that a precursor reacts at a collision were 4.2 decades off, too high in 8, which misses, and is no better than guessing one value for all (rev-vdW-DF2 was 4.0 decades off, too high in 8, and misses). About half of those references are our estimates from the dose that saturates a face, whereas the calculation is for its best site. The 12 chances that H₂ or CH₄ reacts at a collision with a metal were 1.6 decades off, too high in 12, which passes (rev-vdW-DF2 was 1.0 decades off, too high in 10, and passes). The 43 full layers' densities were 27% off, which misses. On metals the outcome was right for 42 of 43 molecules that react on heating, and 18 of 27 that leave whole, which misses. Another 5 of its slowest cases hadn't ended. No rate was checked for a precursor of Mo, Ru or Hf, on a native oxide, or for any precursor on a layer.", "In r²SCAN+rVV10, 39 bound states moved by 0.02 eV on average (1% of the binding), and by 0.2 eV at most. The tops of 34 fastest reactions moved by 0.11 eV (11% of the barrier): four were lower by 0.1 to 0.5 eV, and three were higher, the worst by 0.8 and 1.2 eV. Once a slower reaction's top fell by 0.5 eV, which made it the fastest. Both searches share their potentials and their rules for sites, so they can miss the same path.", "Four cases with cobalt's spin, three of them on its oxide, were repeated in VASP as r²SCAN+rVV10 single points. Of their 14 energies, 12 agree within 0.03 eV (by 1% of their mean size, on average). The other two are 0.4 and 1.1 eV higher in VASP (32% and 24%), which kept another spin in the first, and probably another electronic state in the second. Two repeats on the metal didn't finish.", "Outside the rates, energies are electronic ones, extrapolated to no smearing, with no zero-point, thermal or entropy terms and no spin–orbit coupling. They hold for this slab and coverage, and the slab's size wasn't varied for this case.", "The face is one ideal slab, without steps, defects or impurities other than any that its description names, and it carries one such molecule in each cell.", "These are calculated steps on ideal slabs, and no forecast of whether or where a film grows, even where the methods agree. A rule that we built on such steps called 22 of 50 published cases of selective deposition rightly (44%), where always saying “no selectivity” gets 25."], "binding": {"value": {"quantity": "adsorption energy, which is negative where it binds. With its sign turned it's the barrier to desorption, if none lies in the way of adsorption", "eV": {"r²SCAN+rVV10": -4.59, "optB88-vdW": -4.0, "rev-vdW-DF2": -4.37, "RPBE": -0.64}}, "relaxed_poses_above_the_lowest_in_r²SCAN+rVV10_eV": "0.00, 0.30, 0.54, 1.81, 3.65, 3.65. These are the relaxations' own energies, before any search for a lower magnetic state.", "held_by": "14 bonds between its C and the face's Co, 1 bond between its H and the face's Co, 6 bonds between its Co and the face's Co and 4 bonds between its O and the face's Co", "shortest_distances_Å": {"its C to the face's Co": 1.94, "its H to the face's Co": 1.62, "its Co to the face's Co": 2.41}, "its_most_stretched_bond": "C–Co, by 18%", "states": {"the surface alone": {"bonded_neighbours_Å": {"Co101": "9 Co at 2.39 to 2.46", "Co104": "9 Co at 2.39 to 2.46"}, "bader_charges_e": {"Co101": -0.02, "Co104": -0.02}, "moments_muB": {"cell": 200.28, "Co101": 1.8, "Co104": 1.8}, "work_function_eV": 5.1, "d_band_centres_from_the_fermi_level_eV": {"Co101": -1.72, "Co104": -1.72}, "cell's_moment_by_method_muB": {"r²SCAN+rVV10": 200.3, "rev-vdW-DF2": 186.0, "optB88-vdW": 185.2, "RPBE": 188.1}, "dipole_e_Å": 0.04}, "the free molecule": {"bonded_neighbours_Å": {"Co119": "C124 1.75, C120 1.78, C122 1.78, C118 1.94, C117 1.97, Co126 2.45", "C124": "O125 1.14, Co119 1.75", "C127": "O128 1.14, Co126 1.75"}, "bader_charges_e": {"Co119": 0.66, "C124": 1.04, "C127": 1.03}, "homo_lumo_gap_eV": {"r²SCAN+rVV10": 2.75}}, "the bound molecule": {"bonded_neighbours_Å": {"Co101": "C124 1.95, 10 Co at 2.46 to 2.76", "Co104": "C127 1.94, 10 Co at 2.46 to 2.70", "Co119": "C120 1.74, C124 1.87, C122 1.94, C117 1.96, C118 2.30, Co96 2.41, Co100 2.60, Co126 2.62, Co101 2.76", "C124": "O125 1.22, Co119 1.87, Co101 1.95, Co110 2.12, Co96 2.29", "C127": "O128 1.22, Co126 1.88, Co104 1.94, Co103 2.09, Co99 2.31"}, "bader_charges_e": {"Co101": 0.19, "Co104": 0.18, "Co119": 0.6, "C124": 0.48, "C127": 0.48, "sum over the atoms from the gas": -2.5}, "moments_muB": {"cell": 198.7, "Co101": 1.55, "Co104": 1.53, "Co119": 0.09, "C124": -0.09, "C127": -0.08}, "work_function_eV": 4.96, "dipole_e_Å": 0.16}}, "vibrations": {"method": "r²SCAN+rVV10, harmonic, with imaginary wavenumbers written as negative", "moving_atoms": "C12H10Co2O6", "zero_point_energy_less_the_reactants_eV": -0.19, "wavenumbers_per_cm": [3148, 3116, 3101, 3096, 3082, 3079, 3045, 3010, 3006, 2092, 2074, 1963, 1558, 1552, 1527, 1508, 1507, 1499, 1493, 1473, 1469, 1465, 1462, 1421, 1390, 1382, 1356, 1228, 1211, 1203, 1038, 1032, 959, 946, 925, 892, 773, 620, 620, 579, 570, 564, 543, 539, 533, 501, 482, 479, 440, 428, 419, 415, 397, 395, 386, 381, 366, 361, 352, 349, 307, 297, 296, 287, 273, 264, 259, 254, 250, 247, 242, 222, 205, 195, 188, 161, 154, 150, 141, 136, 127, 125, 118, 96, 88, 67, 61, 56, 49, 44]}, "positions_Å": "Co91 -6.53 18.80 12.05; Co94 -5.15 14.78 12.06; Co95 -4.52 17.26 12.33; Co96 -4.24 19.68 12.02; Co99 -2.78 15.51 12.01; Co100 -2.29 18.03 11.96; Co101 -1.89 20.45 12.17; Co103 -0.92 13.92 12.03; Co104 -0.48 16.38 12.16; Co105 0.04 18.82 12.00; Co110 -3.74 22.11 12.02; C113 -0.16 20.03 15.92; C114 -0.73 18.61 16.07; C115 0.43 17.60 16.10; C116 -1.49 18.55 17.40; C117 -1.59 18.31 14.84; C118 -1.14 18.40 13.54; Co119 -3.25 19.07 14.14; C120 -3.90 19.46 15.70; O121 -4.44 19.76 16.66; C122 -5.07 18.66 13.59; O123 -6.14 18.75 14.16; C124 -3.12 20.87 13.62; O125 -3.49 21.91 14.14; Co126 -2.32 16.62 14.12; C127 -1.13 15.26 13.61; O128 -0.75 14.24 14.15; C129 -2.54 15.93 15.70; O130 -2.70 15.37 16.69; C131 -4.01 15.84 13.58; O132 -4.79 15.08 14.15; H133 0.42 20.28 16.81; H134 -0.96 20.77 15.81; H135 0.50 20.12 15.05; H136 0.99 17.59 15.17; H137 1.11 17.86 16.91; H138 0.06 16.58 16.28; H139 -2.14 19.41 17.53; H140 -2.08 17.64 17.50; H141 -0.77 18.56 18.21; H142 0.03 18.71 13.61"}, "reactions": [{"sort": "scission of one of its C–H bonds", "equation": "CCTBA → C₁₂H₉Co₂O₆* + H*, by C–H scission", "reacting_bonds": {"where_the_path's_search_began": "at a C bonded to one C, two Co and one H, with the molecule's H brought to a Co atom bonded to nine Co, and its C to a Co atom bonded to nine Co", "bonds_to_break": ["C118–H142"], "pairs_that_the_search_drew_together": ["H142–Co85", "C118–Co105"]}, "outcome": "One saddle was found on the path.", "values": [{"quantity": "barrier, from the bound molecule to the highest saddle", "eV": {"r²SCAN+rVV10": 0.39, "optB88-vdW": 0.24, "rev-vdW-DF2": 0.23, "RPBE": 0.36}, "agreement": "The slab's 3 methods with dispersion span 0.16 eV, or 41% of r²SCAN+rVV10's value."}, {"quantity": "energy of the highest saddle, from the reactants apart", "eV": {"r²SCAN+rVV10": -4.19, "optB88-vdW": -3.77, "rev-vdW-DF2": -4.14, "RPBE": -0.28}}, {"quantity": "reaction energy with all the products on the surface, from the reactants apart", "eV": {"r²SCAN+rVV10": -5.08, "optB88-vdW": -4.45, "rev-vdW-DF2": -4.8, "RPBE": -1.03}}], "notes": ["In the potential, 11 of the 25 paths that were found reached the product with no saddle."], "states": [{"state": "the path's start", "is": "a minimum", "energy_eV": -4.33, "lengths_Å": {"C118–H142": 1.18, "H142–Co85": 1.72, "C118–Co105": 1.95}, "bonded_neighbours_Å": {"Co85": "H142 1.72, C118 2.03, 9 Co at 2.41 to 2.47", "Co105": "C118 1.95, 10 Co at 2.35 to 2.52", "C118": "H142 1.18, C117 1.40, Co105 1.95, Co85 2.03, Co92 2.10", "H142": "C118 1.18, Co85 1.72"}, "bader_charges_e": {"Co85": 0.1, "Co105": 0.08, "C118": -0.55, "H142": -0.01, "sum over the atoms from the gas": -2.47}, "moments_muB": {"cell": 198.61, "Co85": 1.6, "Co105": 1.6, "C118": -0.02, "H142": -0.01}, "work_function_eV": 5.03, "dipole_e_Å": 0.1, "other_bonds_since_the_reactants": "Co85–C118, Co92–C118, Co92–Co119, Co92–C124, Co93–C124, Co93–O125, Co96–C131, Co96–O132 and 15 more formed, and C118–Co119 and C118–Co126 parted"}, {"state": "the saddle", "is": "a saddle", "energy_eV": -4.19, "lengths_Å": {"C118–H142": 1.48, "H142–Co85": 1.56, "C118–Co105": 1.92}, "imaginary_wavenumber_per_cm": 866, "bonded_neighbours_Å": {"Co85": "H142 1.56, C118 1.94, 9 Co at 2.43 to 2.48", "Co105": "C118 1.92, 10 Co at 2.35 to 2.50", "C118": "C117 1.39, Co105 1.92, Co85 1.94, Co92 2.05", "H142": "Co85 1.56"}, "bader_charges_e": {"Co85": 0.08, "Co105": 0.08, "C118": -0.57, "H142": -0.08, "sum over the atoms from the gas": -2.55}, "moments_muB": {"cell": 198.41, "Co85": 1.34, "Co105": 1.58, "C118": -0.05, "H142": -0.01}, "work_function_eV": 5.06, "dipole_e_Å": 0.08, "other_bonds_since_the_reactants": "Co92–C118, Co92–Co119, Co92–C124, Co93–C124, Co93–O125, Co96–C131, Co96–O132, Co99–C127 and 15 more formed, and C118–Co119 and C118–Co126 parted"}, {"state": "the path's end", "is": "a minimum", "energy_eV": -5.08, "lengths_Å": {"C118–H142": 2.85, "H142–Co85": 1.76, "C118–Co105": 1.88}, "bonded_neighbours_Å": {"Co85": "H142 1.76, C118 2.25, 9 Co at 2.41 to 2.51", "Co105": "C118 1.88, 10 Co at 2.34 to 2.54", "C118": "C117 1.35, Co105 1.88, Co92 1.98, Co119 2.14, Co126 2.19, Co85 2.25", "H142": "Co87 1.69, Co85 1.76, Co109 1.77"}, "bader_charges_e": {"Co85": 0.23, "Co105": 0.11, "C118": -0.67, "H142": -0.36, "sum over the atoms from the gas": -2.89}, "moments_muB": {"cell": 199.03, "Co85": 1.8, "Co105": 1.59, "C118": 0.0, "H142": 0.0}, "work_function_eV": 5.0, "dipole_e_Å": 0.12, "other_bonds_since_the_reactants": "Co85–C118, Co87–H142, Co92–C118, Co92–Co119, Co92–C124, Co93–C124, Co93–O125, Co96–C131 and 18 more formed"}], "vibrations_at_its_top": {"method": "r²SCAN+rVV10, harmonic, with imaginary wavenumbers written as negative", "moving_atoms": "C12H10Co2O6", "zero_point_energy_less_the_reactants_eV": -0.29, "wavenumbers_per_cm": [3146, 3110, 3100, 3095, 3090, 3078, 3041, 3013, 3008, 2085, 2063, 1746, 1596, 1580, 1561, 1509, 1496, 1488, 1480, 1474, 1466, 1464, 1416, 1387, 1379, 1327, 1227, 1203, 1198, 1036, 1027, 961, 942, 925, 875, 770, 671, 576, 569, 563, 554, 536, 528, 507, 499, 497, 479, 474, 433, 428, 420, 404, 396, 383, 375, 363, 356, 353, 347, 319, 318, 299, 292, 287, 263, 259, 250, 250, 244, 231, 226, 217, 201, 196, 171, 168, 155, 146, 139, 135, 131, 125, 109, 83, 76, 69, 58, 50, 47, -861]}, "positions_Å": {"the saddle": "Co85 -4.16 8.31 12.05; Co92 -5.99 9.94 12.16; Co93 -5.56 12.39 12.02; Co96 -10.78 8.30 12.04; Co99 -9.33 4.28 12.08; Co100 -8.88 6.72 12.02; Co101 -8.41 9.08 12.16; Co104 -6.96 5.17 12.08; Co105 -6.51 7.52 11.89; Co110 -10.29 10.79 12.02; Co112 -7.90 11.54 12.23; C113 -3.91 9.09 15.73; C114 -5.19 8.24 15.89; C115 -4.80 6.75 15.98; C116 -5.84 8.66 17.21; C117 -6.07 8.45 14.65; C118 -5.58 8.33 13.36; Co119 -7.32 9.98 14.23; C120 -7.69 10.55 15.84; O121 -8.03 11.05 16.81; C122 -8.96 10.76 13.64; O123 -10.05 10.93 14.14; C124 -6.13 11.24 13.66; O125 -5.46 12.12 14.16; Co126 -7.69 7.31 14.07; C127 -8.17 5.51 13.55; O128 -8.87 4.65 14.10; C129 -8.15 6.91 15.70; O130 -8.57 6.59 16.72; C131 -9.33 8.01 13.61; O132 -10.42 8.17 14.14; H133 -3.31 9.01 16.64; H134 -4.16 10.14 15.57; H135 -3.30 8.75 14.89; H136 -4.36 6.38 15.05; H137 -4.07 6.62 16.77; H138 -5.67 6.13 16.21; H139 -5.86 9.74 17.31; H140 -6.86 8.28 17.32; H141 -5.25 8.27 18.04; H142 -4.33 7.53 13.39", "the path's end": "Co85 -4.18 8.32 12.13; Co87 -2.32 6.72 12.00; Co92 -5.95 9.97 12.16; Co93 -5.56 12.40 12.02; Co96 -10.79 8.30 12.01; Co99 -9.32 4.28 12.08; Co100 -8.88 6.72 12.03; Co101 -8.43 9.09 12.20; Co104 -6.95 5.17 12.08; Co105 -6.50 7.50 11.91; Co109 -4.64 5.89 11.98; Co110 -10.29 10.80 12.02; Co112 -7.89 11.54 12.23; C113 -3.91 8.96 15.65; C114 -5.19 8.15 15.93; C115 -4.85 6.65 15.97; C116 -5.73 8.58 17.29; C117 -6.14 8.39 14.79; C118 -6.00 8.46 13.45; Co119 -7.27 9.98 14.24; C120 -7.64 10.58 15.85; O121 -7.94 11.05 16.85; C122 -8.94 10.63 13.61; O123 -10.02 10.85 14.13; C124 -6.13 11.30 13.66; O125 -5.48 12.18 14.18; Co126 -7.74 7.30 14.11; C127 -8.14 5.48 13.56; O128 -8.84 4.63 14.11; C129 -8.23 6.93 15.74; O130 -8.62 6.66 16.78; C131 -9.42 7.90 13.58; O132 -10.50 8.09 14.13; H133 -3.21 8.85 16.48; H134 -4.13 10.02 15.53; H135 -3.41 8.61 14.74; H136 -4.51 6.29 15.00; H137 -4.05 6.48 16.69; H138 -5.71 6.06 16.27; H139 -5.78 9.67 17.37; H140 -6.72 8.17 17.49; H141 -5.06 8.22 18.07; H142 -3.65 6.91 13.03"}}, {"sort": "scission of its Co–CO bond", "equation": "CCTBA → Co₂(CO)₅(C₆H₁₀)* + CO*", "outcome": "DFT joined no sound path from the reactants to the product. Nor did it find a saddle near the proposed top.", "doubts": ["Some of these results are doubtful; see the notes after them."], "values": [{"quantity": "barrier, from the bound molecule to the constrained top", "eV": {"r²SCAN+rVV10": 0.35, "optB88-vdW": 0.29, "rev-vdW-DF2": 0.36, "RPBE": 0.33}, "agreement": "The slab's 3 methods with dispersion span 0.07 eV, or 20% of r²SCAN+rVV10's value."}, {"quantity": "energy of the constrained top, from the reactants apart", "eV": {"r²SCAN+rVV10": -4.24, "optB88-vdW": -3.72, "rev-vdW-DF2": -4.02, "RPBE": -0.31}}, {"quantity": "reaction energy with all the products on the surface, from the reactants apart", "eV": {"r²SCAN+rVV10": -4.27, "optB88-vdW": -3.91, "rev-vdW-DF2": -4.16, "RPBE": -0.61}}], "states": [{"state": "the constrained top", "lengths_Å": {"Co119–C124": 2.6, "Co119–Co102": 2.44, "C124–Co88": 2.02}, "bonded_neighbours_Å": {"Co88": "C124 2.02, 9 Co at 2.44 to 2.47", "Co102": "C118 1.98, 10 Co at 2.36 to 2.51", "Co119": "C120 1.76, C122 1.84, C117 2.04, C118 2.17, Co102 2.44, Co106 2.49, Co126 2.52, Co107 2.59", "C124": "O125 1.19, Co106 1.86, Co88 2.02, Co91 2.06"}, "bader_charges_e": {"Co88": 0.11, "Co102": 0.08, "Co119": 0.58, "C124": 0.57}, "moments_muB": {"cell": 199.83, "Co88": 1.65, "Co102": 1.65, "Co119": 0.59, "C124": -0.07}, "work_function_eV": 5.03, "dipole_e_Å": 0.11}, {"state": "the surface after the step", "is": "a minimum", "energy_eV": -4.27, "lengths_Å": {"Co119–C120": 5.44, "Co119–Co85": 2.65, "C120–Co105": 3.16}, "bonded_neighbours_Å": {"Co85": "C124 1.95, 10 Co at 2.45 to 2.65", "Co105": "9 Co at 2.38 to 2.47", "Co119": "C124 1.86, C117 1.87, C118 1.91, C122 1.95, Co87 2.31, Co109 2.37, Co126 2.50, Co86 2.65, Co85 2.65", "C120": "O121 1.18, Co92 1.93, Co101 1.98, Co112 2.01"}, "bader_charges_e": {"Co85": 0.1, "Co105": 0.04, "Co119": 0.46, "C120": 0.58, "sum over the atoms from the gas": -2.56}, "moments_muB": {"cell": 199.36, "Co85": 1.54, "Co105": 1.88, "Co119": 0.75, "C120": -0.08}, "work_function_eV": 4.78, "cell's_moment_by_method_muB": {"r²SCAN+rVV10": 199.4, "rev-vdW-DF2": 182.4, "optB88-vdW": 181.5, "RPBE": 184.8}, "dipole_e_Å": 0.31, "other_bonds_since_the_reactants": "Co85–C124, Co86–Co119, Co86–C122, Co86–C131, Co87–Co119, Co87–C122, Co87–C124, Co88–C124 and 15 more formed, and C117–Co126 parted"}], "notes_on_the_results": {"doubts": ["Its top is no saddle, but a structure on the way that stands in for one, so it's rough."]}}], "other_sorts_that_were_searched": [{"sort": "scission of its Co–C₆H₁₀ bond", "equation": "CCTBA → Co₂(CO)₆* + C₆H₁₀*", "outcome": "The search with the potential found no path. Nor did the potential find a product that holds together."}], "rates": {"about": "Rates are by transition-state theory, from each named method's energies on r²SCAN+rVV10's structures, with a value for each temperature. The spread is the range of the methods' logarithms. rev-vdW-DF2 and optB88-vdW are close kin, so their agreement shows little. Gases are ideal, with their translation, rigid rotation, symmetry number and spin. Calculated vibrations are r²SCAN+rVV10's harmonic ones, of the whole molecule and of the surface's light atoms that it engages. A small imaginary one counts as real, and any under 50 cm⁻¹ is raised to that. Estimated vibrations come from a rule of ours, which turns a gas's rigid motions into soft vibrations and is fitted to calculated ones, so their prefactors are only typical ones. On 919 calculated states, most of them outside that fit, it misses the free energy's thermal part by 12% on average (about 13-fold in a rate at 280 °C), and by far more with bulky ligands, so it's shifted to match a like calculated state where there is one. Every site is taken to cover 0.2 nm², to match the calculated one, to ignore its neighbours and to trap each molecule that strikes it while it's empty. Desorption follows from that by detailed balance. “At once” marks a constant over kT/h, about 10¹³ s⁻¹, where this theory fails and no spread is given. A reaction's rate is how fast an unreacted site is converted for good, if that were its only reaction. A product can fall back until its by-product leaves, or until a further step uses it up, which is assumed to take a second. Only the time that a site spends unreacted is counted, so a rate can exceed that step's. An H atom that splits off an arriving molecule on a metal is assumed not to return. The rate includes the wait for a molecule, so it can't exceed the collisions, and methods that all reach that limit may still differ on the barrier. Tunnelling, other conformers and a weakly bound molecule's free gliding are left out, so the spread isn't the whole error. These are single steps on an ideal face, and not rates of growth.", "celsius": [150, 250, 350, 450], "gas_pressure_Pa": 10, "log10_collisions_with_a_site_per_second": [4.1, 4.1, 4.0, 4.0], "the_whole_molecule": {"vibrations": "calculated", "entropy_of_adsorption_J_per_mol_K_at_250_C_and_1_bar": -259, "desorption": {"log10_prefactor_per_second_at_250_C": 21.4, "arrhenius_activation_energy_eV_at_250_C": {"r²SCAN+rVV10": 4.7, "rev-vdW-DF2": 4.48, "optB88-vdW": 4.11}, "log10_rate_constant_per_second": {"r²SCAN+rVV10": [-34.6, -23.8, -16.6, -11.4], "rev-vdW-DF2": [-32.0, -21.8, -14.9, -9.9], "optB88-vdW": [-27.6, -18.2, -11.9, -7.3], "spread": [7.0, 5.6, 4.7, 4.1]}}, "log10_share_of_sites_taken_if_it_did_not_react": {"r²SCAN+rVV10": [0.0, 0.0, 0.0, 0.0], "rev-vdW-DF2": [0.0, 0.0, 0.0, 0.0], "optB88-vdW": [0.0, 0.0, 0.0, 0.0], "spread": [0.0, 0.0, 0.0, 0.0]}}, "reactions": [{"equation": "CCTBA → C₁₂H₉Co₂O₆* + H*, by C–H scission", "vibrations": "calculated and estimated", "over_its_transition_state_from_the_bound_molecule": {"log10_prefactor_per_second_at_250_C": 13.0, "arrhenius_activation_energy_eV_at_250_C": {"r²SCAN+rVV10": 0.33, "rev-vdW-DF2": 0.17, "optB88-vdW": 0.17}, "log10_rate_constant_per_second": {"r²SCAN+rVV10": [9.1, 9.8, 10.3, 10.7], "rev-vdW-DF2": [11.0, 11.4, 11.6, 11.8], "optB88-vdW": [11.0, 11.3, 11.6, 11.8], "spread": [1.9, 1.6, 1.3, 1.1]}}, "log10_reverse_rate_constant_per_second": {"r²SCAN+rVV10": [1.7, 3.6, 4.9, 5.8], "rev-vdW-DF2": [4.3, 5.7, 6.7, 7.4], "optB88-vdW": [4.1, 5.5, 6.5, 7.3], "spread": [2.6, 2.1, 1.8, 1.6]}, "log10_chance_that_a_colliding_molecule_reacts_before_it_leaves": {"r²SCAN+rVV10": [0.0, 0.0, 0.0, 0.0], "rev-vdW-DF2": [0.0, 0.0, 0.0, 0.0], "optB88-vdW": [0.0, 0.0, 0.0, 0.0], "spread": [0.0, 0.0, 0.0, 0.0]}}, {"equation": "CCTBA → Co₂(CO)₅(C₆H₁₀)* + CO*", "note": "A constrained structure stands in for its transition state, so its rate is rough. By r²SCAN+rVV10 at 150 °C its product mostly falls back, so its rate rests on the assumed further step, and would be higher if that is quicker, as when its parts move apart on the metal or one of them desorbs.", "vibrations": "calculated and estimated", "over_its_transition_state_from_the_bound_molecule": {"log10_prefactor_per_second_at_250_C": 13.0, "log10_rate_constant_per_second": {"r²SCAN+rVV10": [9.0, 9.7, 10.3, 10.7], "rev-vdW-DF2": [8.9, 9.7, 10.2, 10.6], "optB88-vdW": [9.7, 10.3, 10.8, 11.1], "spread": [0.8, 0.6, 0.6, 0.5]}}}]}, "run_times": ["placing of the adsorbate's starts, by geometry alone: 6 s on 4 vCPUs (AMD EPYC).", "relaxations with a learned potential, and not DFT, 2 runs (142 atoms): 3 to 35 s each on one shared H100.", "anneals by molecular dynamics, and relaxations with a learned potential, and not DFT, 3 runs (142 atoms): 26 to 60 s each on one shared H100.", "search for poses with the learned potential PET-MAD-S 1.6.0 and D3 (142 atoms): 2,157 s on 16 vCPUs (AMD EPYC).", "search for poses with the learned potential PET-OMat-S 1.0.0 and D3 (142 atoms): 1,978 s on 16 vCPUs (AMD EPYC).", "r²SCAN+rVV10 relaxation in our DFT code, with the learned potential PET-OMat choosing the steps (112 atoms): 863 s on 60 vCPUs (Intel Xeon).", "r²SCAN+rVV10 single point in our DFT code, with a search for lower electronic states, 8 runs (112 to 142 atoms): 514 to 1,095 s each on 60 vCPUs (AMD EPYC, Intel Xeon).", "r²SCAN+rVV10 relaxation of a molecule in our DFT code, with the learned potential PET-MAD choosing the steps (30 atoms): 45 s on 16 vCPUs (AMD EPYC).", "r²SCAN+rVV10 single point of a molecule in our DFT code, with a search for lower electronic states (30 atoms): 85 s on 16 vCPUs (AMD EPYC).", "r²SCAN+rVV10 relaxation in our DFT code, with the learned potential PET-MAD choosing the steps, 8 runs (142 atoms): 1,185 to 2,698 s each on 60 vCPUs (AMD EPYC, Intel Xeon).", "search for the step's paths with the learned potential PET-MAD and D3(BJ), 3 runs (142 atoms): 5,453 to 15,196 s each on 16 vCPUs (AMD EPYC, Intel Xeon).", "r²SCAN+rVV10 search for saddles and their ends in our DFT code, with the learned potential PET-MAD choosing the steps, 2 runs (142 atoms): 47,057 to 54,079 s each on 60 vCPUs (AMD EPYC, Intel Xeon).", "rev-vdW-DF2 single point of a molecule in our DFT code, with a search for lower electronic states (30 atoms): 55 s on 16 vCPUs (Intel Xeon).", "optB88-vdW single point of a molecule in our DFT code, with a search for lower electronic states (30 atoms): 40 s on 16 vCPUs (Intel Xeon).", "RPBE single point of a molecule in our DFT code, with a search for lower electronic states (30 atoms): 35 s on 16 vCPUs (Intel Xeon).", "rev-vdW-DF2 single point in our DFT code, with a search for lower electronic states, 4 runs (112 to 142 atoms): 311 to 605 s each on 60 vCPUs (AMD EPYC, Intel Xeon).", "optB88-vdW single point in our DFT code, with a search for lower electronic states, 4 runs (112 to 142 atoms): 362 to 538 s each on 60 vCPUs (AMD EPYC).", "RPBE single point in our DFT code, with a search for lower electronic states, 4 runs (112 to 142 atoms): 276 to 493 s each on 60 vCPUs (AMD EPYC, Intel Xeon).", "rev-vdW-DF2 single points on 3 structures in our DFT code, with a search for lower electronic states (142 atoms): 1,075 s on 60 vCPUs (AMD EPYC).", "optB88-vdW single points on 3 structures in our DFT code, with a search for lower electronic states (142 atoms): 1,330 s on 60 vCPUs (AMD EPYC).", "RPBE single points on 3 structures in our DFT code, with a search for lower electronic states (142 atoms): 724 s on 60 vCPUs (AMD EPYC).", "search for the lowest product with the learned potential PET-MAD and D3(BJ), 2 runs (142 atoms): 566 to 1,415 s each on 16 vCPUs (AMD EPYC, Intel Xeon).", "r²SCAN+rVV10 search near a path's top in our DFT code, with the learned potential PET-MAD choosing the steps (142 atoms): 4,237 s on 60 vCPUs (AMD EPYC).", "r²SCAN+rVV10 force constants by finite differences in our DFT code, 9 runs (142 atoms): 5,938 to 9,150 s each on 60 vCPUs (AMD EPYC).", "r²SCAN+rVV10 force constants by finite differences in our DFT code (30 atoms): 1,003 s on 16 vCPUs (AMD EPYC)."]}